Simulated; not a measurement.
{"formula": "LiSrTiF6", "space_group": "Cc", "property": "electric field gradients and quadrupole couplings", "method": {"name": "r²SCAN+U (U = 1.4 eV on Ti)", "program": "dft", "known_error": "In our tests on 74 crystals, none a known magnet or with a U, 83 quadrupole couplings lay typically 10% from the measured ones, but small ones can be far off, and in four salts with nearly degenerate d orbitals Fe's Mössbauer splittings were mostly 1.6 to 3 times too large."}, "notes": ["The gradients are for atoms at rest. Vzz is the tensor's principal value of largest size. A coupling is the size of eQVzz/h, for the isotope's tabulated quadrupole moment Q (Stone, IAEA, INDC(NDS)-0833, 2021). A site's number counts its element's sites in the structure's order.", "The gradients are those of the magnetic state, whose order, uneven filling of the orbitals or slight distortion can give a site a gradient or an asymmetry that the structure's symmetry forbids. Where it makes a site's atoms differ, the largest is given. An NQR line leaves out the hyperfine field of that order, which would split it.", "The remaining notes are on the crystal's structure and ground state.", "In our tests on five chlorides and bromides, the gap in r²SCAN with a U was up to 1.5 eV too narrow. We have tested no fluoride, whose gap may be several eV too narrow.", "r²SCAN+U can choose the wrong magnetic order, or give one to a crystal that really has none.", "A U can give moments to a compound with one d electron that really has none, as it does the metal SrVO₃, and VO₂, whose ions really pair.", "With a U, an order of the d orbitals can distort a crystal far more than it really does."], "caution": "Some of these results are doubtful; see the notes after them.", "structure": {"cell": {"a": 5.27, "b": 9.037, "c": 10.442, "beta": 90.26}, "sites": [["Li", "4a", 0, 0.1698, 0], ["Sr", "4a", 0.0103, 0.4991, 0.2497], ["Ti", "4a", 0.0074, 0.1662, 0.4999], ["F", "4a", 0.1443, 0.0062, 0.6031], ["F", "4a", 0.1877, 0.3158, 0.6079], ["F", "4a", 0.1916, 0.3183, 0.1046], ["F", "4a", 0.3204, 0.1779, 0.394], ["F", "4a", 0.3334, 0.1874, 0.8961], ["F", "4a", 0.3714, 0.4984, 0.3939]], "relaxed_in": "r²SCAN+U (U = 1.4 eV on Ti)", "starting_structure": "a calculated one from the Materials Project"}, "values": {"sites": {"Li": {"Vzz_1e21_V_per_m2": -0.047, "asymmetry": 0.49, "isotope": "7Li", "quadrupole_coupling_size_MHz": 0.045, "highest_NQR_line_MHz": 0.024}, "Sr": {"Vzz_1e21_V_per_m2": -3.28, "asymmetry": 0.25, "isotope": "87Sr", "quadrupole_coupling_size_MHz": 24.2, "highest_NQR_line_MHz": 4.02}, "Ti": {"Vzz_1e21_V_per_m2": 7.79, "asymmetry": 0.11, "Vzz_axis": "at 17° to its shortest bond (to F)", "isotope": "49Ti", "quadrupole_coupling_size_MHz": 46.5, "highest_NQR_line_MHz": 9.96}, "F1": {"Vzz_1e21_V_per_m2": 3.43, "asymmetry": 0.35}, "F2": {"Vzz_1e21_V_per_m2": 3.92, "asymmetry": 0.49}, "F3": {"Vzz_1e21_V_per_m2": 4.04, "asymmetry": 0.9}, "F4": {"Vzz_1e21_V_per_m2": 3.94, "asymmetry": 0.22}, "F5": {"Vzz_1e21_V_per_m2": 3.38, "asymmetry": 0.45}, "F6": {"Vzz_1e21_V_per_m2": 4.05, "asymmetry": 0.97}}}, "ground_state": {"method": "r²SCAN+U", "program": "dft", "energy_above_hull_meV_per_atom": 18, "magnetic_order": "ferromagnetic", "kind_of_order_is_decided_in_this_method": false}, "notes_on_the_results": {"notes": ["Among the atoms of Ti, Vzz lies along 2 different directions.", "Where the asymmetry is near 1, Vzz's sign and axis say little.", "The remaining notes are on the crystal's structure and ground state.", "The crystal's relaxation began in space group P-31c with 18 atoms in the primitive cell, and didn't keep that symmetry.", "The magnetic order is undecided, since the lowest states are too close to rank with confidence.", "The electrons with a U may settle in several states, and this is the lowest that a search found in this cell."]}, "run_times": {"this_property": ["r²SCAN+U single point with electric field gradients (18 atoms, 144 k-points, spin-polarised): 54 s on 16 vCPUs (Intel Xeon)."]}}